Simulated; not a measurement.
{"formula": "LaAsO3", "space_group": "P2_1/m", "property": "infrared spectrum", "method": {"name": "r²SCAN, from the harmonic vibrations at Γ and the Born charges", "program": "dft", "known_error": "In our tests of r²SCAN on 200 measured infrared and Raman lines of 41 crystals, half of the frequencies were within 1.6% and nine in ten within 7%, soft ones worst, but no intensity was compared with a measurement."}, "notes": ["By symmetry, the optical modes are 9Ag + 6Bg, seen in Raman spectra alone; and 5Au + 7Bu, seen in infrared spectra alone.", "The lines are at their harmonic, transverse frequencies. Stability away from Γ wasn't calculated. Intensities are areas, averaged over directions and for a mole of the formula as it's written. A relative one has the largest as 100, and is null where symmetry forbids the line. Brackets give the direction of the field that is absorbed. Only the main shares of the kinetic energy are given. A line with no motion named may still stretch bonds.", "The remaining notes are on the crystal's structure and ground state.", "The gap in r²SCAN is typically 20 to 30% too narrow, by our tests."], "caution": "Some of these results are doubtful; see the notes after them.", "structure": {"cell": {"a": 4.444, "b": 5.321, "c": 6.231, "beta": 105.59}, "sites": [["La", "2e", 0.1629, 0.25, 0.2966], ["As", "2e", 0.4223, 0.25, 0.8532], ["O", "2e", 0.8272, 0.25, 0.8797], ["O", "4f", 0.3071, 0.0031, 0.6581]], "relaxed_in": "r²SCAN", "starting_structure": "a calculated one from the Materials Project"}, "values": {"infrared_active_lines": 12, "strongest_line_cm-1": 630, "its_intensity_km_per_mol": 812, "total_intensity_km_per_mol": 3802, "highest_polar_longitudinal_frequency_cm-1": 762, "lines": [{"frequency_cm-1": 79, "symmetry": "Au (∥ b)", "relative_intensity": 28, "raman_active": false, "kinetic_energy": "O 58%, La 29%", "motion": "stretches La–O"}, {"frequency_cm-1": 92, "symmetry": "Bg", "relative_intensity": null, "raman_active": true, "kinetic_energy": "La 67%, As 27%"}, {"frequency_cm-1": 105, "symmetry": "Ag", "relative_intensity": null, "raman_active": true, "kinetic_energy": "La 95%"}, {"frequency_cm-1": 123, "symmetry": "Ag", "relative_intensity": null, "raman_active": true, "kinetic_energy": "La 80%, As 18%"}, {"frequency_cm-1": 128, "symmetry": "Bg", "relative_intensity": null, "raman_active": true, "kinetic_energy": "As 47%, O 31%, La 23%", "motion": "shifts AsO₃ groups"}, {"frequency_cm-1": 140, "symmetry": "Ag", "relative_intensity": null, "raman_active": true, "kinetic_energy": "As 65%, O 25%", "motion": "shifts AsO₃ groups"}, {"frequency_cm-1": 147, "symmetry": "Bu (⊥ b)", "relative_intensity": 29, "raman_active": false, "kinetic_energy": "La 46%, As 35%, O 19%"}, {"frequency_cm-1": 166, "symmetry": "Bu (⊥ b)", "relative_intensity": 45, "raman_active": false, "kinetic_energy": "La 45%, O 29%, As 25%"}, {"frequency_cm-1": 180, "symmetry": "Au (∥ b)", "relative_intensity": 1, "raman_active": false, "kinetic_energy": "O 61%, As 24%, La 15%", "motion": "turns AsO₃ groups"}, {"frequency_cm-1": 191, "symmetry": "Ag", "relative_intensity": null, "raman_active": true, "kinetic_energy": "As 55%, O 31%", "motion": "shifts AsO₃ groups"}, {"frequency_cm-1": 225, "symmetry": "Bg", "relative_intensity": null, "raman_active": true, "kinetic_energy": "O 95%", "motion": "turns AsO₃ groups"}, {"frequency_cm-1": 239, "symmetry": "Au (∥ b)", "relative_intensity": 23, "raman_active": false, "kinetic_energy": "O 95%", "motion": "turns AsO₃ groups"}, {"frequency_cm-1": 242, "symmetry": "Bg", "relative_intensity": null, "raman_active": true, "kinetic_energy": "O 92%", "motion": "turns AsO₃ groups"}, {"frequency_cm-1": 260, "symmetry": "Ag", "relative_intensity": null, "raman_active": true, "kinetic_energy": "O 91%", "motion": "turns AsO₃ groups"}, {"frequency_cm-1": 260, "symmetry": "Bu (⊥ b)", "relative_intensity": 23, "raman_active": false, "kinetic_energy": "O 83%, As 15%", "motion": "turns AsO₃ groups"}, {"frequency_cm-1": 334, "symmetry": "Au (∥ b)", "relative_intensity": 12, "raman_active": false, "kinetic_energy": "O 85%", "motion": "bends AsO₃ groups"}, {"frequency_cm-1": 368, "symmetry": "Bg", "relative_intensity": null, "raman_active": true, "kinetic_energy": "O 95%", "motion": "bends AsO₃ groups"}, {"frequency_cm-1": 398, "symmetry": "Bu (⊥ b)", "relative_intensity": 33, "raman_active": false, "kinetic_energy": "O 77%, As 23%", "motion": "bends AsO₃ groups"}, {"frequency_cm-1": 399, "symmetry": "Ag", "relative_intensity": null, "raman_active": true, "kinetic_energy": "O 90%", "motion": "bends AsO₃ groups"}, {"frequency_cm-1": 438, "symmetry": "Bu (⊥ b)", "relative_intensity": 70, "raman_active": false, "kinetic_energy": "O 80%, As 19%", "motion": "bends AsO₃ groups"}, {"frequency_cm-1": 466, "symmetry": "Ag", "relative_intensity": null, "raman_active": true, "kinetic_energy": "O 87%", "motion": "bends AsO₃ groups"}, {"frequency_cm-1": 592, "symmetry": "Au (∥ b)", "relative_intensity": 81, "raman_active": false, "kinetic_energy": "O 82%, As 18%", "motion": "stretches As–O antisymmetrically"}, {"frequency_cm-1": 629, "symmetry": "Bg", "relative_intensity": null, "raman_active": true, "kinetic_energy": "O 81%, As 18%", "motion": "stretches As–O antisymmetrically"}, {"frequency_cm-1": 630, "symmetry": "Bu (⊥ b)", "relative_intensity": 100, "raman_active": false, "kinetic_energy": "O 84%, As 16%", "motion": "stretches As–O antisymmetrically"}, {"frequency_cm-1": 641, "symmetry": "Ag", "relative_intensity": null, "raman_active": true, "kinetic_energy": "O 84%, As 15%", "motion": "stretches As–O antisymmetrically"}, {"frequency_cm-1": 723, "symmetry": "Bu (⊥ b)", "relative_intensity": 24, "raman_active": false, "kinetic_energy": "O 91%", "motion": "stretches As–O symmetrically"}, {"frequency_cm-1": 741, "symmetry": "Ag", "relative_intensity": null, "raman_active": true, "kinetic_energy": "O 88%", "motion": "stretches As–O symmetrically"}]}, "ground_state": {"method": "r²SCAN", "program": "dft", "energy_above_hull_meV_per_atom": 0, "magnetic_order": "none"}, "notes_on_the_results": {"notes": ["The second strongest line, at 592 cm⁻¹, is 81% as strong as the strongest, so a small error could make them change places.", "The Born charges, as means over directions and each element's atoms, are 4.26 for La, 2.67 for As and −2.31 for O."]}, "run_times": {"this_property": ["r²SCAN DFPT Γ-point phonons, permittivity and Born charges with their ground state (10 atoms, 60 k-points, 60-point k-mesh for the density and further k-points of its own for the field's response): 20 s on 16 vCPUs (AMD EPYC).", "r²SCAN DFPT Γ-point phonons with their ground state (10 atoms, 240 k-points): 24 s on 16 vCPUs (AMD EPYC).", "Together these used 12 vCPU-minutes."]}}